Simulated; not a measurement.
{"formula": "Y3RhIr2ZnIn2", "space_group": "Amm2", "property": "optical response and colour of a metal", "method": {"name": "r²SCAN", "program": "dft", "known_error": "In our tests on 21 metals, its reflectance near 633 nm missed the measured one by 4 percentage points in the median, but by 19 to 28 in copper, TiN and AuAl₂, and in an earlier test by 38 in VN."}, "notes": ["The spectrum is that of independent particles, without local fields or spin–orbit coupling. The free electrons' damping isn't calculated, but taken as 0.1 eV. The transitions between bands are smeared by 0.1 eV, and their lifetimes, which would smooth peaks and dips, are left out.", "A reflectance is a flat surface's at normal incidence, and the colour is that of its mirror reflection in daylight. They and ε are means over polarisations. The film is free-standing and has that mean ε, and the sunlight is AM1.5G. The sphere is far smaller than the wavelength, and a value for a range is a mean over photon energy. The dip is the lowest clear local minimum from 390 to 750 nm, and its place is only rough.", "The lowest plasmon is taken as the first energy at which ε₁ rises through zero with an ε₂ under 2, or under 5 if that zero is sharp. The strongest peak of energy loss can lie far higher. Over 8 eV ε₁ often grazes zero, so the plasmon can be many eV wide, and another zero could have counted. Its energy hasn't been tested against measurement."], "values": {"unscreened_plasma_energy_of_free_electrons_eV": 3.16, "least_unscreened_plasma_energy_over_polarisations_eV": 2.8, "polarisation_of_plasmon_and_onset": "along a", "lowest_plasmon_eV": 13.45, "interband_onset_eV": null, "reflectance_percent": {"450 nm": 52, "550 nm": 51, "633 nm": 53, "650 nm": 54}, "permittivity_at_633_nm": {"ε1": -1.8, "ε2": 16}, "dip_in_reflectance": {"wavelength_nm": 520, "reflectance_percent": 50}, "interband_ε2": {"0.5 eV": 105, "0.75 eV": 64, "1 eV": 32, "1.25 eV": 31, "1.5 eV": 27, "2 eV": 17, "3 eV": 14, "5 eV": 8.0}, "plasmonic_quality_−ε1/ε2_at_633_nm": 0.11, "colour_CIELAB": {"L*": 77, "a*": 2, "b*": 0, "C*": 2}, "sunlight_absorbed_by_an_opaque_piece_percent": 40, "daylight_through_a_10_nm_film_percent": 27, "width_of_hyperbolic_range_eV": 0.0, "absorption_of_a_small_sphere_in_water_um2_per_um3": {"400 to 700 nm": 16, "700 to 1350 nm": 5.2}, "mean_interband_ε2_from_800_to_2500_nm": 47}, "structure": {"cell": {"a": 3.882, "b": 12.789, "c": 7.395}, "sites": [["Y", "2a", 0, 0, 0], ["Y", "4d", 0, 0.2005, 0.3712], ["Rh", "2a", 0, 0, 0.5623], ["Ir", "4e", 0.5, 0.1654, 0.0792], ["Zn", "2b", 0.5, 0, 0.3196], ["In", "4e", 0.5, 0.1248, 0.7044]], "relaxed_in": "r²SCAN", "starting_structure": "a calculated one from the Open Quantum Materials Database"}, "ground_state": {"method": "r²SCAN", "program": "dft", "energy_above_hull_meV_per_atom": 19, "magnetic_order": "none"}, "notes_on_the_results": {"notes": ["The free electrons' plasma energy is 3.16 eV (3.7 along a, 2.8 along b and 2.9 along c). The plasmon is given for light polarised along a, where the crystal conducts best. That polarisation's ε₁ first rises through zero at 1.15 eV, but with an ε₂ of 27 that is too damped to count as a plasmon. The lowest zero that is sharp, or has little loss, is the plasmon at 13.45 eV.", "For light polarised along a, the ε₂ of the transitions between bands is already over 1 at 0.3 eV, the lowest energy that is looked at, so no onset is given. A clear window, in which it stays under 1 just above the plasmon, is looked for only where the plasmon lies under 5 eV.", "At 633 nm, depending on the polarisation, it reflects 53% along a, 51% along b and 54% along c, a contrast of 3 points.", "The absorption of a small sphere of it in water has no strong, clear peak between 0.5 and 5 eV, but rises to 64 μm² per μm³ by 5 eV. The sphere's plasmon needs ε₁ near −3.5 and a small ε₂.", "From 2.38 eV to 2.59 eV, ε₁ is negative for one polarisation and positive for another, and that is the widest of several such stretches. But to count as hyperbolic it has to be larger in size than ε₂ in both, and no such range is 0.05 eV wide. Within that stretch it comes nearest at 2.48 eV, where ε is −0.66 + 17i along a, −1.1 + 18i along b and 0.72 + 15i along c."]}, "run_times": {"this_property": ["r²SCAN single point with independent-particle optics (9 atoms, 360 k-points, 90-point k-mesh for the optics, 147 bands, k·p interpolation between the k-points): 1.8 min on 4 vCPUs (AMD EPYC)."]}}